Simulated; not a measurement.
{"formula": "CaGeSiO5", "space_group": "C2/c", "property": "electronic permittivity and Born charges", "method": {"name": "HSE06 perturbation theory, with the ions held, on the structure from r²SCAN", "program": "dft", "known_error": "In our tests of HSE06 on 19 crystals without moments, the electronic permittivity was typically 2% from the measured one, and at worst 35% too low."}, "notes": ["The indices and the reflectance, at normal incidence, hold well below the gap and above the vibrations, and the polarisability is by Clausius and Mossotti's relation. A single permittivity is a mean over directions, and the single index and the reflectance follow from the mean electronic permittivity. The principal indices are listed lowest first, and the birefringence is their spread.", "Tensors have x along a and y in the plane of a and b, and a Born tensor is that of the atom at its site's listed position, with a row for each direction of the field. An element's sites are numbered in the structure's order.", "The structure's stability wasn't tested in HSE06.", "The remaining notes are on the crystal's structure and ground state.", "The gap in r²SCAN is typically 20 to 30% too narrow, by our tests."], "structure": {"cell": {"a": 6.483, "b": 8.606, "c": 6.767, "beta": 113.52}, "sites": [["Ca", "4e", 0, 0.3326, 0.25], ["Ge", "4a", 0, 0, 0], ["Si", "4e", 0, 0.6843, 0.25], ["O", "4e", 0, 0.0714, 0.25], ["O", "8f", 0.1014, 0.2063, 0.6121], ["O", "8f", 0.1887, 0.433, 0.9148]], "relaxed_in": "r²SCAN", "starting_structure": "a calculated one from the Open Quantum Materials Database"}, "values": {"electronic_permittivity": 3.16, "refractive_index": 1.78, "principal_refractive_indices": [1.758, 1.776, 1.8], "birefringence": 0.042, "reflectance_below_the_gap": 0.078, "electronic_polarisability_Å3_per_formula_unit": 8.65, "electronic_permittivity_tensor": [[3.1, 0, 0.02], [0, 3.24, 0], [0.02, 0, 3.15]], "born_charges_e": [{"site": "Ca", "mean": 2.45, "tensor": [[2.42, 0, 0.08], [0, 2.67, 0], [0.08, 0, 2.25]]}, {"site": "Ge", "mean": 4.22, "tensor": [[4.17, 0.26, -0.14], [0.32, 4.18, -0.08], [0.2, 0.12, 4.3]]}, {"site": "Si", "mean": 3.27, "tensor": [[3.08, 0, 0.43], [0, 3.56, 0], [-0.18, 0, 3.18]]}, {"site": "O1", "mean": -1.97, "tensor": [[-1.58, 0, 0.57], [0, -1.89, 0], [0.46, 0, -2.43]]}, {"site": "O2", "mean": -1.98, "tensor": [[-1.79, 0.21, 0.14], [0.26, -2.29, -0.46], [0.21, -0.45, -1.86]]}, {"site": "O3", "mean": -2.0, "tensor": [[-2.25, -0.49, -0.61], [-0.39, -1.97, -0.29], [-0.49, -0.32, -1.79]]}]}, "ground_state": {"method": "r²SCAN", "program": "dft", "energy_above_hull_meV_per_atom": 0, "magnetic_order": "none"}, "run_times": {"this_property": ["HSE06 single point (16 atoms, 16 k-points): 9 s on 16 vCPUs (AMD EPYC).", "HSE06 DFPT permittivity and Born charges with their ground state (16 atoms, 16 k-points, further k-points of its own for the field's response): 44 s on 16 vCPUs (AMD EPYC).", "Together these used 14 vCPU-minutes."]}}